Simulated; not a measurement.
{"formula": "Na4SnO4", "space_group": "P-1", "property": "large polarons", "method": {"name": "r²SCAN, by Fröhlich's model and Feynman's solution of it, from the band masses, the Born charges and the vibrations at Γ", "program": "dft", "known_error": "In our tests on six simple semiconductors and halides, the electrons' coupling lay within 20% of the value that follows from measurements in five (listed by Devreese, arXiv:cond-mat/0004497) and was half of it in CuCl (whose measured phonon we took from memory), and holes, edges of d or f bands and compounds of Pb, Bi or Po weren't tested."}, "notes": ["Spin–orbit coupling is left out. Where an edge is made of the levels of Sn, other than s levels, it can change that carrier's mass severalfold, and the other values change with the mass.", "Masses are in electron masses, at the polar phonons' energy from each band edge, and α is the Fröhlich coupling. The model leaves out short-range forces, which can trap a carrier whatever its α.", "Here k is in the reciprocal vectors of the cell that is given.", "The remaining notes are on the crystal's structure and ground state.", "The gap in r²SCAN is typically 20 to 30% too narrow, by our tests."], "caution": "Some of these results are doubtful; see the notes after them.", "values": {"electron_frohlich_coupling": 2.24, "electron_polaron_binding_meV": 116, "electron_polaron_mass_m_e": 0.64, "hole_frohlich_coupling": null, "hole_polaron_binding_meV": null, "hole_polaron_mass_m_e": null, "mean_longitudinal_polar_phonon_meV": 50}, "structure": {"cell": {"a": 5.859, "b": 5.871, "c": 8.818, "alpha": 82.22, "beta": 71.16, "gamma": 68.53}, "sites": [["Na", "2i", 0.0195, 0.2644, 0.4359], ["Na", "2i", 0.112, 0.7205, 0.1956], ["Na", "2i", 0.255, 0.2433, 0.0076], ["Na", "2i", 0.4379, 0.2485, 0.596], ["Sn", "2i", 0.3405, 0.7212, 0.7648], ["O", "2i", 0.1244, 0.517, 0.8045], ["O", "2i", 0.2012, 0.986, 0.6201], ["O", "2i", 0.3221, 0.4797, 0.372], ["O", "2i", 0.3506, 0.8401, 0.9573]], "relaxed_in": "r²SCAN", "starting_structure": "a measured one from the Crystallography Open Database"}, "ground_state": {"method": "r²SCAN", "program": "dft", "energy_above_hull_meV_per_atom": 26, "magnetic_order": "none"}, "notes_on_the_results": {"notes": ["ε∞ is 2.79 and ε₀ is 6.58, and 1/ε∞ − 1/ε₀, as a mean over directions, is 0.206. The longitudinal polar modes that screen most lie between 29 and 85 meV.", "Electrons, at Γ: the conductivity mass is 0.41, and α uses ⟨√m⟩² = 0.41. Summed over the polar modes, α is 2.24, and with a mean phonon of 50 meV the length √(ħ/2mω) is 13.5 Å. The polaron is bound by 116 meV, and its mass is 0.64.", "Holes, at the zone-boundary point k = (0.5, 0.5, 0): the conductivity mass is 13, and α uses ⟨√m⟩² = 20. Summed over the polar modes, α is 15.50, and with a mean phonon of 50 meV the length √(ħ/2mω) is 2.0 Å. The polaron is bound by 1420 meV, and its mass is 34000. With the band's anisotropy, the coupling is taken to add to the polaron's mass as α = 19.79 would in a round band. By direction and band, the masses run from about 5.1 to 66 or more, so one mass stands for them only roughly. The polaron's binding and mass are unsure, since so strongly coupled a carrier may well trap itself and hop, which a large polaron's model doesn't describe. None of these numbers for the holes counts as a value, since in r²SCAN another valley at a point near k = (0.21, 0.2, 0.6), or a flat stretch of the band, lies within 0.05 eV of their edge, and the model leaves that out."]}, "run_times": {"this_property": ["r²SCAN DFPT Γ-point phonons, permittivity and Born charges with their ground state (18 atoms, 60 k-points, further k-points of its own for the field's response): 94 s on 16 vCPUs (Intel Xeon).", "r²SCAN single point with band energies, 4 runs (18 atoms, 32 k-points): from 6 s (bands at 67 k-points) to 17 s (bands at 189 k-points) on 16 vCPUs (Intel Xeon), summing to 43 s.", "r²SCAN single point with band energies (18 atoms, 32 k-points, bands at 23 k-points): 18 s on 4 vCPUs (Intel Xeon).", "Together these used 38 vCPU-minutes."]}}